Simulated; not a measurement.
{"formula": "CaYMg2Au4", "space_group": "R-3m", "property": "plasma frequency and Fermi velocity", "method": {"name": "r²SCAN", "program": "The DFT code and BoltzTraP2 26.3.1", "known_error": "In our tests on 28 metals, its plasma frequencies missed the measured ones by 13% in the median and were mostly too high, most of all in the magnets Fe and FeSn, at 1.7 and 2.6 times the measured."}, "notes": ["BoltzTraP2 interpolated the bands from 1030 irreducible k-points. The sums over the Fermi surface are at 300 K, without spin–orbit coupling. The plasma frequency is Drude's, unscreened. All electrons are taken to have one mean free path λ, which isn't calculated. Correlations that make electrons heavier are left out."], "structure": {"cell": {"a": 4.893, "c": 23.85}, "sites": [["Ca", "3a", 0, 0, 0], ["Y", "3b", 0, 0, 0.5], ["Mg", "6c", 0, 0, 0.2511], ["Au", "6c", 0, 0, 0.1276], ["Au", "6c", 0, 0, 0.3763]], "relaxed_in": "r²SCAN", "starting_structure": "a calculated one from the Alexandria database"}, "values": {"plasma_frequency_eV": 6.01, "rms_fermi_velocity_1e5_m_per_s": 7.51, "resistivity_times_mean_free_path_1e-16_ohm_m2": 11.1, "lowest_plasma_frequency_eV": 5.97, "highest_plasma_frequency_eV": 6.03, "resistivity_times_mean_free_path_along_best_axis_1e-16_ohm_m2": 11.1, "resistivity_times_mean_free_path_along_worst_axis_1e-16_ohm_m2": 11.3}, "ground_state": {"method": "r²SCAN", "program": "dft", "energy_above_hull_meV_per_atom": 34, "magnetic_order": "none"}, "notes_on_the_results": {"notes": ["The plasma frequency is 6.03 eV in the ab plane and 5.97 along c, with a root mean square of 6.01. On their own k-mesh, these sums have 0.50 states per eV and atom at the Fermi level.", "The resistivity times λ is 11.1 × 10⁻¹⁶ Ω m² in the ab plane and 11.3 along c, with a harmonic mean of 11.1."]}, "run_times": {"this_property": ["r²SCAN single point with band energies (8 atoms, 256 k-points, bands at 58 k-points): 12 s on 4 vCPUs (AMD EPYC).", "r²SCAN single point with band energies, 6 runs (8 atoms, 256 k-points): from 8 s (bands at 144 k-points) to 15 s (bands at 1,030 k-points) on 16 vCPUs, summing to 60 s.", "BoltzTraP2, band interpolation and Boltzmann transport, 4 runs (8 atoms, 6 bands): from 16 s (396 irreducible k-points) to 24 s (1,030 irreducible k-points) on 4 vCPUs (AMD EPYC), summing to 75 s.", "Together these used 22 vCPU-minutes."]}}